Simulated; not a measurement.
{"formula": "LuNi2Ge2", "space_group": "I4/mmm", "property": "plasma frequency and Fermi velocity", "method": {"name": "r²SCAN", "program": "The DFT code and BoltzTraP2 26.3.1", "known_error": "In our tests on 28 metals, its plasma frequencies missed the measured ones by 13% in the median and were mostly too high, most of all in the magnets Fe and FeSn, at 1.7 and 2.6 times the measured."}, "notes": ["BoltzTraP2 interpolated the bands from 264 irreducible k-points. The sums over the Fermi surface are at 300 K, without spin–orbit coupling. The plasma frequency is Drude's, unscreened. All electrons are taken to have one mean free path λ, which isn't calculated. Correlations that make electrons heavier are left out."], "structure": {"cell": {"a": 3.99, "c": 9.678}, "sites": [["Lu", "2a", 0, 0, 0], ["Ni", "4d", 0, 0.5, 0.25], ["Ge", "4e", 0, 0, 0.3727]], "relaxed_in": "r²SCAN", "starting_structure": "a calculated one from the Materials Project"}, "values": {"plasma_frequency_eV": 5.06, "rms_fermi_velocity_1e5_m_per_s": 5.05, "resistivity_times_mean_free_path_1e-16_ohm_m2": 10.7, "lowest_plasma_frequency_eV": 4.53, "highest_plasma_frequency_eV": 5.99, "resistivity_times_mean_free_path_along_best_axis_1e-16_ohm_m2": 8.56, "resistivity_times_mean_free_path_along_worst_axis_1e-16_ohm_m2": 12.2}, "ground_state": {"method": "r²SCAN", "program": "dft", "energy_above_hull_meV_per_atom": 0, "magnetic_order": "none"}, "notes_on_the_results": {"notes": ["The plasma frequency is 4.53 eV in the ab plane and 5.99 along c, with a root mean square of 5.06. On their own k-mesh, these sums have 0.59 states per eV and atom at the Fermi level.", "The resistivity times λ is 12.2 × 10⁻¹⁶ Ω m² in the ab plane and 8.56 along c, with a harmonic mean of 10.7."]}, "run_times": {"this_property": ["r²SCAN single point with band energies, 3 runs (5 atoms, 576 k-points): from 8 s (bands at 100 k-points) to 13 s (bands at 320 k-points) on 4 vCPUs (AMD EPYC), summing to 31 s.", "BoltzTraP2, band interpolation and Boltzmann transport, 2 runs (5 atoms, 4 bands): 9 s (100 irreducible k-points) and 10 s (264 irreducible k-points) on 4 vCPUs (AMD EPYC).", "Together these used 3.3 vCPU-minutes."]}}